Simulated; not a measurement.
{"formula": "ThMgZn4", "space_group": "P6/mmm", "property": "electric field gradients and quadrupole couplings", "method": {"name": "r²SCAN", "program": "dft", "known_error": "In our tests on 74 crystals, 83 quadrupole couplings of various elements lay typically 10% from the measured ones, and within 25% four times in five, though small ones can be far off."}, "notes": ["The gradients are for atoms at rest. Vzz is the tensor's principal value of largest size. A coupling is the size of eQVzz/h, for the isotope's tabulated quadrupole moment Q (Stone, IAEA, INDC(NDS)-0833, 2021).", "Spin–orbit coupling is left out, which can move the gradients at and beside Th. In our tests it moved some heavy elements' by next to nothing, and Bi's in Bi₂Se₃ by over half.", "We haven't compared a gradient at Th with measurement, so the known error doesn't cover it."], "caution": "Some of these results are doubtful; see the notes after them.", "values": {"sites": {"Th": {"Vzz_1e21_V_per_m2": -3.41, "asymmetry": 0.0, "isotope": "229Th", "quadrupole_coupling_size_MHz": 256, "highest_NQR_line_MHz": 76.9}, "Mg": {"Vzz_1e21_V_per_m2": -0.86, "asymmetry": 0.0, "isotope": "25Mg", "quadrupole_coupling_size_MHz": 4.16, "highest_NQR_line_MHz": 1.25}, "Zn": {"Vzz_1e21_V_per_m2": 3.25, "asymmetry": 0.0, "Vzz_axis": "along c", "isotope": "67Zn", "quadrupole_coupling_size_MHz": 9.58, "highest_NQR_line_MHz": 2.87}}}, "structure": {"cell": {"a": 4.322, "c": 7.042}, "sites": [["Th", "1a", 0, 0, 0], ["Mg", "1b", 0, 0, 0.5], ["Zn", "4h", "1/3", "2/3", 0.2894]], "relaxed_in": "r²SCAN", "starting_structure": "a guess, made by putting other elements into another crystal's structure, and relaxing or resizing it with learned potentials"}, "ground_state": {"method": "r²SCAN", "program": "dft", "energy_above_hull_meV_per_atom": 0, "magnetic_order": "none"}, "notes_on_the_results": {"notes": ["At Th and Mg, a coarser mesh of k-points may change the gradient by up to a quarter, or by 0.04 × 10²¹ V/m² where it is small."]}, "run_times": {"this_property": ["r²SCAN single point with electric field gradients (6 atoms, 4,332 k-points): 8 s on 16 vCPUs (Intel Xeon).", "r²SCAN single point with electric field gradients (6 atoms, 2,025 k-points): 23 s on 4 vCPUs (Intel Xeon).", "Together these used 3.7 vCPU-minutes."]}}